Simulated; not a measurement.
{"formula": "YbPtO3", "space_group": "Cmcm", "property": "band gap", "method": {"name": "HSE06, without phonons or spin–orbit coupling", "program": "dft", "known_error": "We have no test on such magnets, and in our tests on 44 magnetic insulators of 3d metals HSE06 missed the measured gap by 0.7 eV on average."}, "notes": ["Whether the gap is direct is judged in the zone of the magnetic cell, which is twice as large as the crystal's primitive cell and folds its bands.", "HSE06 with spin–orbit coupling isn't set up here for magnets.", "Spin–orbit coupling, which is left out, splits a partly filled f shell, and may change this gap markedly.", "The remaining notes are on the crystal's structure and ground state.", "r²SCAN binds trivalent Yb too weakly, by about 0.6 eV for each Yb atom beyond its usual error, and divalent YbCl₂ by 0.4, in our tests against measurement. It also puts Yb's filled 4f levels too high, which narrows the gap of a compound of divalent Yb or closes it.", "r²SCAN can give a metal moments that are too large, or that the real one lacks, and can choose the wrong order."], "caution": "Some of these results are doubtful; see the notes after them.", "structure": {"cell": {"a": 3.304, "b": 9.773, "c": 7.182}, "sites": [["Yb", "4c", 0, 0.2493, 0.25], ["Pt", "4a", 0, 0, 0], ["O", "4c", 0, 0.9081, 0.25], ["O", "8f", 0, 0.3658, 0.5471]], "relaxed_in": "r²SCAN", "starting_structure": "a calculated one from the Alexandria database"}, "values": {"band_gap_eV": 0.67, "gap_type": "indirect", "least_direct_gap_eV": 0.73, "band_gap_with_spin_orbit_eV": null, "sizes_of_the_largest_moments_within_atomic_spheres_μB": {"Yb": 0.98, "Pt": 0.5, "O": 0.16}}, "ground_state": {"method": "r²SCAN", "program": "dft", "energy_above_hull_meV_per_atom": 250, "band_gap_eV": 0.0, "band_gap_with_spin_orbit_eV": 0.0, "magnetic_order": "antiferromagnetic"}, "notes_on_the_results": {"notes": ["HSE06 can hold up moments and open a false gap in a compound of a 4d or 5d metal that is really a metal, as many ruthenates and molybdates are.", "The structure was relaxed as a metal's, since r²SCAN leaves it no gap.", "The remaining notes are on the crystal's structure and ground state.", "Another structure of this formula, one built by analogy with a form of YbNiO₃, in space group Pnma, lies 22 meV per atom below the crystal.", "With an open 4f shell on Yb, the crystal may really have a gap: in our tests r²SCAN left none in NaYbS₂, to which HSE06 gave 2.2 eV."]}, "run_times": {"this_property": ["HSE06 single point with band energies, 3 runs (20 atoms, 72 k-points, spin-polarised): from 25 min (bands at 6 k-points) to 56 min (bands at 4 k-points) on 16 vCPUs (Intel Xeon), summing to 2.1 h.", "PBEsol+U single point, 6 runs (20 atoms, 12 k-points, spin-polarised): 2.0 to 2.8 min each on 4 vCPUs (Intel Xeon), summing to 15 min.", "PBEsol+U search for the lowest filling of the orbitals (20 atoms, 12 k-points, spin-polarised, light settings): 82 s on 4 vCPUs (Intel Xeon).", "Together these used 35 vCPU-hours."]}}